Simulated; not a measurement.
{"formula": "Ni4IrCu", "space_group": "C2/m", "property": "magnetocrystalline anisotropy and orbital moments", "method": {"name": "r²SCAN with spin–orbit coupling, in the projected form, by second variation, summed by tetrahedra, without the spins' canting", "program": "dft", "known_error": "On 20 ferromagnetic metals in our tests, given their measured structures and orders, it had the measured easy direction for 16 and the anisotropy constant within a factor of two for 10, but another order can reverse its sign. r²SCAN has no unique form for spins that can tilt. On 60 random magnets with small cells, in the DFT code but with smearing, older PAW data and coarser k-meshes, the spin–orbit part in its multicollinear form, which we trust less, differed from the projected form's by a median of 21%, and had the other sign for 6."}, "notes": ["The anisotropy field is 2K/M, the magnetic hardness is √(K/μ₀M²), and the bound on the energy product is for a coercivity as large as that field.", "With so heavy an element, second variation can be a third off a self-consistent result.", "The anisotropy is for 0 K, and includes the dipolar energy. We haven't tested the orbital moments against measurements.", "An element's sites are numbered as they come in the structure.", "The remaining notes are on the crystal's structure and ground state.", "r²SCAN can give a metal moments that are too large, or that the real one lacks, and can choose the wrong order."], "structure": {"cell": {"a": 4.371, "b": 7.571, "c": 4.383, "beta": 109.49}, "sites": [["Ni", "4g", 0, 0.3328, 0], ["Ni", "4h", 0, 0.1679, 0.5], ["Ir", "2a", 0, 0, 0], ["Cu", "2d", 0, 0.5, 0.5]], "relaxed_in": "r²SCAN", "starting_structure": "a calculated one from the Alexandria database"}, "values": {"anisotropy_constant_MJ_per_m3": 1.98, "anisotropy_energy_meV_per_magnetic_atom": 0.17, "easy_axis": "b", "hard_axis": "[0.54 0 1]", "direction_is_clear_of_the_k_point_error": true, "anisotropy_field_T": 8.9, "magnetic_hardness_parameter": 2.82, "bound_on_the_energy_product_kJ_per_m3": 62, "spin_magnetisation_T": 0.56, "orbital_moments_μB": {"spins along b": {"Ni1": 0.033, "Ni2": 0.055, "Ir": 0.113, "Cu": -0.004}, "spins along [4 0 −1]": {"Ni1": 0.036, "Ni2": 0.054, "Ir": 0.103, "Cu": 0.003}}}, "ground_state": {"method": "r²SCAN", "program": "dft", "energy_above_hull_meV_per_atom": 37, "magnetic_order": "ferromagnetic"}, "notes_on_the_results": {"notes": ["Spin–orbit coupling is added to the collinear state by second variation. In r²SCAN the spin moments within atomic spheres are Ni1 0.62, Ni2 0.79, Ir 0.63, Cu 0.08 μB. The magnetic atoms are taken to be those of Ni1, Ni2 and Ir.", "The easiest direction is b. Spins along [4 0 −1] cost 0.169 meV per magnetic atom more, and along [0.54 0 1], the hardest, 1.065. The barrier between the first two is K = 1.98 MJ/m³, to within about 0.23 from the k-points and how they are summed.", "In meV per magnetic atom, the energy along [4 0 −1] less that along b is made of +0.129 from spin–orbit coupling in second variation with smearing, +0.039 from removing the smearing and +0.000 from the dipolar fields between the atoms (without a sample's shape). Half the change in each element's spin–orbit energy is Ni −0.079, Ir +0.161, Cu +0.033. That splits what two elements cause together equally between them, and would add up to the first part if second order were exact.", "Orbital moments are means over a site's atoms, projected on orthogonalised (Löwdin) atomic orbitals, in second variation, and positive where parallel to the atom's spin.", "The dipolar part is summed over the spin density of the run without spin–orbit coupling. It leaves out each atom's field on itself, taking an atom to be all the points that lie nearest to it.", "In its projected form, r²SCAN sees the spin density only along the direction that is being tested, so a tilt of the spins away from that direction has no exchange field. Symmetry lets the spins cant when they lie along some of these directions. The projected form leaves out the energy of that canting, which can exceed the whole anisotropy, and reverse its sign.", "The finest k-mesh has 17,496 points. The directions' energies are summed on it by tetrahedra, which have no smearing but converge more slowly with the k-mesh. The density, the spin and orbital moments and the elements' shares have a Gaussian smearing of 0.1 eV. The PAW data and the cutoff, of 627 eV, are the defaults of the DFT code."]}, "run_times": {"this_property": ["r²SCAN single point (6 atoms, 648 k-points, spin-polarised): 57 s on 4 vCPUs (Intel Xeon).", "NumPy and SciPy, dipolar sum over the spin density: 4 s on 4 vCPUs (Intel Xeon).", "r²SCAN single point with force-theorem magnetic anisotropy, continued from the converged state, 2 runs (6 atoms, 648 k-points, spin-polarised): 7.5 min (5,184-point k-mesh for the non-self-consistent bands) and 20 min (17,496-point k-mesh for the non-self-consistent bands) on 4 vCPUs (Intel Xeon).", "Together these used 1.9 vCPU-hours."]}}